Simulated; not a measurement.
{"property": "segregation of a dopant, solute or vacancy to a planar fault", "host": "Cu", "host_structure": "fcc", "fault": "intrinsic stacking fault on (1 1 1)", "guest": "Ge on a site of Cu", "series": ["Guests on sites of Cu at the intrinsic stacking fault on (1 1 1) in fcc Cu"], "definition": "A segregation energy is that of the cell with the guest at a site, less that with it at the reference, 11.4 Å from the fault's middle. A negative one means that the fault binds the guest.", "method": "r²SCAN, with plane waves and PAW, in a fixed periodic cell of 132 sites, in which the faults lie 23 Å apart and the guest 8.8 Å from its images. The learned potential PET-MAD, which knows no charge, relaxed 15 starts, with the guest or its neighbours pushed off each site. r²SCAN relaxed every atom, from each ideal site, keeping each start's symmetry. The plane waves faded out smoothly about a cutoff of 450 eV, with Gaussian smearing of 0.2 eV, and energies are taken to zero width. It was relaxed on 4×4×1 k-points, and its energy is on 7×7×2. The DFT code's search for lower electronic states ran on each final structure, on the coarser mesh, and included magnetic ones. PBEsol and RPBE repeated the main sites as single points on r²SCAN's structures, at 360 and 360 eV. The structures were scaled by 0.997 for PBEsol and 1.027 for RPBE, which brings the pure host to that functional's own volume. There is no spin–orbit coupling, and no vibration or temperature. Neighbours are listed out to 3.08 Å, or to 1.22 times the nearest one's distance if that is more.", "known_errors": "No segregation energy has been checked directly. The changes that they imply in an intrinsic fault's energy missed their check against four measured alloys of Cu and Ag, with 5 to 10% of solute: all fell, as measured, but the median error was 75% (8 mJ/m²), and the three of Cu fell too far. Wider or longer cells, or denser k-meshes, moved the energies of ten substitutional solutes in nonmagnetic elemental metals by 0.005 eV (5%) on average, and at most by 0.02. Larger cells weren't tried in compounds. A search with three times the starts and no symmetry changed one of 13 cases drawn at random, none of them an interstitial, by over 0.01 eV. That was Ni in TiN, by 0.06, which can leave its site in several directions. A metal's expansion is an estimate, corrected by the finer mesh's stress and a guessed stiffness, and can differ by 0.05 Å from its relaxed structure's.", "segregation_energy_on_the_site_nearest_the_fault's_middle_eV": {"r2SCAN": -0.105, "PBEsol": -0.107, "RPBE": -0.076}, "agreement": "The methods agree on the sign. They span 0.031, or 32% of their mean size.", "sites": [{"height_ang": -1.04, "segregation_energy_eV": {"r2SCAN": -0.105, "PBEsol": -0.107, "RPBE": -0.076}, "r2SCAN": {"without_the_guest": {"stacking": "hexagonal", "neighbours_ang": "9 Cu at 2.529, 3 Cu at 2.535", "bader_charge_e": 0.0}, "neighbours_ang": "6 Cu at 2.548, 6 Cu at 2.557", "move_off_the_site_ang": 0.01, "bader_charge_e": -0.05, "segregation_on_the_coarser_mesh_eV": -0.087}}, {"height_ang": -3.1, "segregation_energy_eV": {"r2SCAN": -0.041, "PBEsol": -0.044, "RPBE": -0.028}, "r2SCAN": {"without_the_guest": {"stacking": "cubic", "neighbours_ang": "12 Cu at 2.528", "bader_charge_e": 0.0}, "neighbours_ang": "6 Cu at 2.548, 3 Cu at 2.554, 3 Cu at 2.560", "move_off_the_site_ang": 0.01, "bader_charge_e": -0.04, "segregation_on_the_coarser_mesh_eV": -0.046}}, {"height_ang": -5.17, "segregation_energy_eV": {"r2SCAN": -0.005}, "r2SCAN": {"without_the_guest": {"stacking": "cubic", "neighbours_ang": "12 Cu at 2.528", "bader_charge_e": 0.0}, "neighbours_ang": "6 Cu at 2.548, 6 Cu at 2.557", "move_off_the_site_ang": 0.0, "bader_charge_e": -0.04, "segregation_on_the_coarser_mesh_eV": -0.018}}, {"height_ang": -9.3, "segregation_energy_eV": {"r2SCAN": 0.001}, "r2SCAN": {"without_the_guest": {"stacking": "cubic", "neighbours_ang": "12 Cu at 2.528", "bader_charge_e": 0.0}, "neighbours_ang": "6 Cu at 2.548, 6 Cu at 2.557", "move_off_the_site_ang": 0.0, "bader_charge_e": -0.04, "segregation_on_the_coarser_mesh_eV": 0.0}}, {"height_ang": 11.36, "role": "the reference", "stands_at_eV": 0.0, "r2SCAN": {"without_the_guest": {"stacking": "cubic", "neighbours_ang": "12 Cu at 2.528", "bader_charge_e": 0.0}, "neighbours_ang": "6 Cu at 2.548, 6 Cu at 2.557", "move_off_the_site_ang": 0.0, "bader_charge_e": -0.04}}], "change_in_the_fault's_energy_for_each_percent_of_those_sites_mJ_per_m2": {"about": "It's an estimate for dilute guests spread at random, with no segregation. One part sums the energies on the 6 atomic planes of Cu nearest the fault, and is uncertain by about 0.9, from the reference alone. The other is from the fault's own stress, as each per cent changes the lattice by +0.105%, taken as alike along all axes.", "r2SCAN": -8.3, "its_parts": {"from_the_sites": -8.7, "from_the_lattice": 0.3}}, "relaxation_volume_at_the_reference_from_the_cell's_pressure_r2SCAN_ang3": 3.6, "clean_fault_r2SCAN": {"energy_mJ_per_m2": 50.4, "expansion_along_the_normal_ang": 0.01, "volume_for_each_site_ang3": 11.43}, "perfect_crystal_r2SCAN": {"space_group": "Fm-3m (225)", "unstrained_cell_to_which_the_indices_refer": {"a_ang": 3.576, "b_ang": 3.576, "c_ang": 3.576, "alpha": 90.0, "beta": 90.0, "gamma": 90.0}, "bulk_modulus_at_fixed_shape_and_sites_GPa": 162}, "structures_r2SCAN": {"about": "The atoms are those nearest the guest, in Å from it, with z along the fault's normal.", "cell_ang": [[7.585, -4.379, 0.0], [0.0, 8.759, 0.0], [0.0, 0.0, 22.719]], "at_a_height_of_-1.04_ang": ["Ge 0.000 0.000 0.000", "Cu 1.272 2.208 -0.006", "Cu 2.548 -0.002 -0.006", "Cu -1.276 -2.206 -0.006", "Cu 1.276 -2.206 -0.006", "Cu -2.548 -0.002 -0.006", "Cu -1.272 2.208 -0.006", "Cu 1.276 0.737 2.088", "Cu 0.000 -1.473 2.088", "Cu -1.276 0.737 2.088", "Cu 1.274 0.736 -2.093", "Cu 0.000 -1.472 -2.093", "Cu -1.274 0.736 -2.093", "Cu -2.537 -1.465 2.083", "Cu 2.537 -1.465 2.083", "Cu 0.000 2.930 2.083", "Cu -2.539 -1.466 -2.089", "Cu 2.539 -1.466 -2.089", "Cu 0.000 2.931 -2.089", "Cu 0.000 0.000 4.147", "Cu 3.789 2.188 -0.007", "Cu 0.000 -4.376 -0.007", "Cu -3.789 2.188 -0.007", "Cu 1.265 -3.653 2.076", "Cu -2.531 2.922 2.076", "Cu 1.266 -3.651 -2.083", "Cu -2.529 2.922 -2.083", "Cu -1.264 -0.730 -4.149", "Cu 0.000 1.459 -4.149", "Cu 1.264 -0.730 -4.149"], "at_the_reference": ["Ge 0.000 0.000 0.000", "Cu 1.274 2.207 0.000", "Cu 2.548 0.000 0.000", "Cu -1.274 -2.207 0.000", "Cu 1.274 -2.207 0.000", "Cu -2.548 0.000 0.000", "Cu -1.274 2.207 0.000", "Cu 1.275 0.736 -2.090", "Cu -1.275 -0.736 2.090", "Cu 1.275 -0.736 2.090", "Cu 0.000 -1.472 -2.090", "Cu 0.000 1.472 2.090", "Cu -1.275 0.736 -2.090", "Cu 2.537 1.465 2.082", "Cu -2.537 -1.465 -2.082", "Cu 0.000 -2.930 2.082", "Cu 2.537 -1.465 -2.082", "Cu -2.537 1.465 2.082", "Cu 0.000 2.930 -2.082", "Cu 3.793 2.190 0.000", "Cu 0.000 4.379 0.000", "Cu 3.793 -2.190 0.000", "Cu 2.530 -2.921 2.072", "Cu 1.265 -3.651 -2.072", "Cu -1.265 3.651 2.072", "Cu -2.530 2.921 -2.072", "Cu 1.264 0.730 4.145", "Cu -1.264 -0.730 -4.145", "Cu 0.000 -1.459 4.145", "Cu 1.264 -0.730 -4.145"]}, "run_times": ["r²SCAN relaxation of the perfect crystal, in the DFT code (1 atoms): 12 s on 8 vCPUs (AMD EPYC).", "r²SCAN relaxation of a fault, with single points of it and of the perfect crystal, in the DFT code (11 atoms): 221 s on 16 vCPUs (AMD EPYC).", "a search of a guest's sites and forms on the learned potential PET-MAD (132 atoms): 41 s on 16 vCPUs (Intel Xeon).", "r²SCAN runs of the wide cell without a guest, in the DFT code, 2 runs (132 atoms): 41 to 160 s each on 16 vCPUs (AMD EPYC).", "r²SCAN relaxation and single point of a guest at one site, in the DFT code, 5 runs (132 atoms): 614 to 910 s each on 16 vCPUs (AMD EPYC).", "PBEsol search for the perfect crystal's volume, in the DFT code (1 atoms): 4 s on 8 vCPUs (AMD EPYC).", "PBEsol single points on r²SCAN's structures, in the DFT code, 3 runs (132 atoms): 217 to 470 s each on 16 vCPUs (AMD EPYC).", "RPBE search for the perfect crystal's volume, in the DFT code (1 atoms): 6 s on 8 vCPUs (AMD EPYC).", "RPBE single points on r²SCAN's structures, in the DFT code, 3 runs (132 atoms): 202 to 433 s each on 16 vCPUs (AMD EPYC)."]}